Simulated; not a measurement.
{"defect": "a dangling bond on Si, backed by three Si (a centre of the Pb family)", "passivant": "NH₂", "place": "0.8 Å into the Si₀.₇₅Ge₀.₂₅ from interface 2, strained Si₀.₇₅Ge₀.₂₅(110) under SiO₂", "stack": "SiO₂ on strained Si₀.₇₅Ge₀.₂₅(110)", "series": ["one dangling bond's passivants (at H124, a dangling bond on Si, backed by three Si (a centre of the Pb family)) in a stack of SiO₂ on strained Si₀.₇₅Ge₀.₂₅(110), by the passivant", "NH₂ on the dangling bonds in a stack of SiO₂ on strained Si₀.₇₅Ge₀.₂₅(110)"], "model": "The clean cell has 231 atoms and is 10.9 × 11.5 Å in the plane. It repeats 19 Å of Si₀.₇₅Ge₀.₂₅ and 12 Å of amorphous SiO₂, with no vacuum. In the plane the Si₀.₇₅Ge₀.₂₅ has r²SCAN's lattice constant of Si (a = 5.444 Å). The alloy has its share of Ge in each plane, at random, but its atoms that bond to the film's anions are all Si, and so are those that bear H. Its band edges are those of a 16-atom cell, which in r²SCAN lay within 0.06 eV (about 10% of the gap) of the mean of six random 64-atom ones. The film is one small, fully bonded network of about 2.3 g/cm³, which stands in for the glass. The channel's atoms with one, two and three bonds to O number 10, 1 and 0 at interface 1, and 10, 0 and 0 at interface 2. The cell has the bonds of a model of SiO₂ on Si(110). That is one of 48 networks that were annealed by switching bonds under a model of springs, with six H atoms on chosen sorts of site. The learned potential PET-MAD relaxed the lowest, and r²SCAN chose among eight for a low energy, a clean gap, a small field in the channel and a usual density. The cell was aged until 47 anneals and pushes with PET-MAD proposed nothing that r²SCAN put 0.01 eV lower. r²SCAN then relaxed its atoms and its period. A real interface has many local structures, and this is only one.", "method": "Plane-wave PAW DFT in our DFT code, with waves that fade out about a cutoff of 510 eV and end at 561, the one k-point (¼, ¼, ¼) and 0.01 eV of Gaussian smearing. The meta-GGA r²SCAN and the screened hybrid HSE06 each relaxed all the atoms, at a fixed lattice. The learned potential PET-MAD, which knows no charge, relaxed 10 starts of the bare defect and 60 with the passivant, and proposed their forms. Rough neutral single points, and then the relaxed states' orbitals, suggested which charges could be stable with the Fermi level between about -1.6 and 2.5 eV on HSE06's scale below. No charge past ±4 was tried, nor past ±2 in a cell that differs from the clean one only by an O atom or an added H. r²SCAN relaxed the likeliest forms, and any that were built by rule, with the charge +1, 0 or −1 when bare and 0 with the passivant. In each charge that the passivated one held, it also relaxed any new form among the lowest two that another learned potential found from those forms and 32 or more distortions. For the passivated defect that search had two rounds, whose starts and forms are counted together, repeats included. The second had more and other distortions, and handed up to twice as many forms to r²SCAN. HSE06 relaxed the lowest of them, and further starts. Each charge's lowest state was then solved again with a free spin and a search for lower electronic states. A charge counts only if it stays at the defect, and its periodic images are removed by this study's own solution of Komsa and Pasquarello's model for layered dielectrics. The single points are only of the charges that HSE06 holds. So small a cell can't show a shallow level. A layer's band edges are calculated apart, in the same functional on a k-mesh, and lined up by the potential at its inner atoms. They are the bulk material's, and lack a thin layer's confinement, though a monolayer's are those of the lone sheet. A crystal's have r²SCAN's shift from spin–orbit coupling, which nothing else has, and a glass's lie in the tails of its bands. No energy has vibrations or temperature.", "known_errors": "Against 10 measured activation energies of H₂'s reaction with dangling bonds and of the H's loss, with zero-point terms, HSE06 was 0.35 eV off on average (16% of their size). That missed our marks, but beat predicting no change between like cases. The others' mean misses were: HISS 0.36 eV (17%), r²SCAN 0.39 eV (18%). At the Si and Ge of a channel, its barriers counted from H₂ in the gas were on average 0.33 eV too low (21%), and its energies to free an H atom 0.48 eV too high (18%). Some of the measured barriers count from H₂ dissolved in the oxide, which could move that first error by 0.1 eV (6%) either way. Those are all in Si, SiGe, SiC or SiO₂, and no other material's, passivant's or step's energy was checked. r²SCAN's anharmonic X–H stretches were on average 2.6% from 12 measured ones, some of them on free surfaces. That failed our check, as it did no better between like cases than predicting no change. Against 10 measured levels of dangling bonds at Si and SiC under SiO₂, HSE06 was 0.58 eV off on average (28% of the gap). That failed our check, as it did no better between like cases than predicting no change. On Si its +1/0 levels were on average 0.31 eV too low (28%), and its 0/−1 levels 0.13 eV too high (12%). On SiC those of a C adatom over a second-layer C, which may not be the measured centre, were 2.01 eV too high (62%). Against 46 measured levels of main-group defects in bulk crystals, placed in the middle of such stacks' channels, HSE06 gave a value for 43, and was 0.13 eV off on average (7% of the gap). That missed our marks, but beat predicting no change between like cases. Against 24 measured levels of transition metals placed likewise, HSE06 was 0.18 eV off on average (13% of the gap). That passed our check. Against 9 measured levels in insulators, which are less surely assigned, HSE06 gave a value for 7, and was 0.54 eV off on average (8% of the insulator's calculated gap), mostly too low. That missed our marks, but beat predicting no change between like cases. Against 36 measured valence offsets at insulators, HSE06 was 0.73 eV off on average (36% of their size), mostly too low. That missed our marks, but beat predicting no change between like cases. HSE06's isotropic hyperfine couplings were a median of 22% from 9 measured ones. That missed our marks, but beat predicting no change between like cases. A 4×4 k-mesh moved r²SCAN's formation energies of seven defects by up to 0.03 eV (about 1%) in a stack on Si that is 12 Å wide, and a Si vacancy's by 0.18 eV (about 5%) in one of 11 Å. The search for forms had one round unless the method says two, and it can miss a lower one, above all in a glass. After one round, a harder search put some charge over 0.1 eV lower in r²SCAN in 18 of 70 random defects, by 0.55 eV on average (19% of those formation energies) and up to 1.3. After two, a third round did so in 8 of 50 others, by 0.47 eV on average (23% of those formation energies) and up to 1.0. A state with fewer than two unpaired electrons had our DFT code's light search for lower electronic states, and its standard one lowered none of 180 such states. In 139 defects, VASP's r²SCAN levels on the same structures differed by 0.02 eV on average (0.8% of the first layer's HSE06 gap). In 73 cases drawn at random, a wider search from another seed found a passivated form over 0.1 eV lower in r²SCAN for 21, by up to 3.44 eV (74% of its binding energy). In 69 cases, VASP's r²SCAN binding energy on the same structures differed by 0.03 eV on average (0.5%).", "notes": ["The stack was built round an H atom at this site, so a larger passivant may have less room than one that was there as the insulator grew.", "In each charge the search preferred forms in which the passivant stays as a cap on that atom. One with other bonds can be lower.", "Bare: At a level outside the gap of Si₀.₇₅Ge₀.₂₅, one of the two charges would in time give its carrier to those bands. It stays at the defect here, since this thin cell's gap is wider or its own atoms hold it.", "With the passivant: No other charge was run, as no form had an orbital at the defect that could take one in that range. This cell can't show a shallow level.", "With the passivant: The defect may have further levels in its own layer's wider gap, since a charge whose orbital lies in the bands of Si₀.₇₅Ge₀.₂₅ can't be kept on it here.", "With the passivant: In charge 0 it lies 0.5 Å into the amorphous SiO₂ from interface 2, strained Si₀.₇₅Ge₀.₂₅(110) under SiO₂."], "conventions": "Edges, levels and orbitals count from each functional's own valence edge of Si₀.₇₅Ge₀.₂₅, where that layer comes nearest to the bare defect. A built-in field makes that edge vary with depth, which moves any energy that changes the charge. A binding energy is what it takes to remove the passivant, and a reaction energy is negative where passivation gives energy off. An energy at an edge or at mid-gap has the Fermi level there in Si₀.₇₅Ge₀.₂₅, and each defect in its lowest held charge. Atoms keep their numbers in the clean stack, added ones follow those, and z runs across the layers. Each near atom is at its periodic image nearest the defect, so a bond may cross the cell's edge. An IAO charge is an atom's charge in our DFT code's intrinsic atomic orbitals.", "band_edges_eV": {"HSE06": {"Si₀.₇₅Ge₀.₂₅": {"valence": 0.0, "conduction": 0.9}, "amorphous SiO₂": {"valence": -3.87, "conduction": 3.61}}, "HISS": {"Si₀.₇₅Ge₀.₂₅": {"valence": 0.0, "conduction": 1.16}, "amorphous SiO₂": {"valence": -4.39, "conduction": 4.16}}, "TASK": {"Si₀.₇₅Ge₀.₂₅": {"valence": 0.0, "conduction": 0.82}, "amorphous SiO₂": {"valence": -3.63, "conduction": 4.87}}, "r²SCAN": {"Si₀.₇₅Ge₀.₂₅": {"valence": 0.0, "conduction": 0.55}, "amorphous SiO₂": {"valence": -3.26, "conduction": 3.1}}, "G₀W₀ from HSE06, in the bulk crystal, on HSE06's scale, with no like correction to the defect's levels": {"known_error": "G₀W₀'s edges aren't shown to be better than the hybrids'. It has no vertex terms or vibrations, its gap of Si is 1.41 eV, or 26% over the 1.12 measured at room temperature, and a start from r²SCAN made seven crystals' gaps 6 to 15% narrower.", "Si₀.₇₅Ge₀.₂₅": {"valence": -0.55, "conduction": 0.61}}}, "binding_energy_eV": {"against a free NH₂ radical": {"with both in charge 0": {"HSE06": 3.24, "HISS": 3.38, "r²SCAN": 3.28}, "at the valence edge": {"HSE06": 3.24, "HISS": 3.36, "r²SCAN": 3.28}, "at mid-gap": {"HSE06": 3.24, "HISS": 3.38, "r²SCAN": 3.28}, "at the conduction edge": {"HSE06": 3.2, "HISS": 3.38, "r²SCAN": 3.28}}}, "reaction_energy_at_mid-gap_eV": {"exchanging atoms with N₂ molecules and H₂ molecules": {"HSE06": -1.76, "HISS": -2.02, "r²SCAN": -1.8}, "from NH₃, giving off 1/2 H₂": {"HSE06": -0.64, "HISS": -0.8, "r²SCAN": -0.81}}, "effect on the gap of Si₀.₇₅Ge₀.₂₅": {"bare, it has a deep level in the gap; with the passivant, it is neutral across the gap": ["HSE06", "HISS"], "bare, it is neutral across the gap; with the passivant, it is neutral across the gap": ["r²SCAN"]}, "lowest_held_charges_as_the_Fermi_level_rises_through_that_gap": {"bare": {"HSE06": ["0", "−1"], "HISS": ["+1", "0"], "TASK": ["0", "−1"], "r²SCAN": ["0"]}, "passivated": {"HSE06": ["0"], "HISS": ["0"], "r²SCAN": ["0"]}}, "charge_transition_levels_eV": {"bare": {"+1/0": {"HSE06": -0.04, "HISS": 0.02, "TASK": -0.26, "r²SCAN": -0.23}, "0/−1": {"HSE06": 0.85, "HISS": 1.17, "TASK": 0.77, "r²SCAN": 0.62}}, "passivated": "No deep level was found."}, "agreement_of_the_functionals": {"spread_of_the_binding_energy_at_mid-gap": "0.14 eV, or 4% of HSE06's binding energy", "all_give_the_reaction_with_the_elements_one_sign": true, "all_give_one_effect_on_the_gap": false}, "bare_at_mid-gap_in_HSE06": [{"charge": "0", "net_spin_moment_mu_B": 1, "atoms": [{"atom": "Si8", "bonds_angstrom": {"Si19": 2.323, "Si4": 2.329, "Si9": 2.335}, "bond_angles_degrees": [109.1, 110.1, 116.6], "iao_charge": -0.09, "iao_charge_in_the_clean_stack": 0.01}], "largest_move_of_a_host_atom_angstrom": {"within 5 Å": 0.05, "beyond": 0.05}, "hirshfeld_spins": {"Si8": 0.55}, "hyperfine_couplings_MHz": [{"atom": "Si8", "isotope": "Si-29", "isotropic": -291.6, "principal_values": [-430.7, -222.7, -221.3]}, {"atom": "Si13", "isotope": "Si-29", "isotropic": -31.0, "principal_values": [-39.4, -27.5, -26.1]}, {"atom": "Ge17", "isotope": "Ge-73", "isotropic": -17.1, "principal_values": [-21.1, -15.4, -14.9]}, {"atom": "Si19", "isotope": "Si-29", "isotropic": 11.1, "principal_values": [9.9, 10.3, 13.0]}], "localised_orbitals": [{"eV": -0.23, "spin": "up", "filling": 1.0, "share_on_the_near_atoms": 0.58, "largest_shares": {"Si8": 0.28, "Ge35": 0.04}}, {"eV": 1.17, "spin": "down", "filling": 0.0, "share_on_the_near_atoms": 0.67, "largest_shares": {"Si8": 0.34}}], "included_correction_for_periodic_images_eV": 0.0}], "passivated_in_HSE06": [{"charge": "0", "net_spin_moment_mu_B": 0, "atoms": [{"atom": "N232", "bonds_angstrom": {"H233": 1.005, "H234": 1.006, "Si8": 1.711}, "bond_angles_degrees": [109.5, 114.6, 119.8], "iao_charge": -0.92}, {"atom": "H233", "bonds_angstrom": {"N232": 1.005}, "iao_charge": 0.31}, {"atom": "H234", "bonds_angstrom": {"N232": 1.006}, "iao_charge": 0.31}, {"atom": "Si8", "bonds_angstrom": {"N232": 1.711, "Si4": 2.325, "Si19": 2.346, "Si9": 2.351}, "bond_angles_degrees": [99.0, 108.4, 108.9, 110.2, 113.2, 116.8], "iao_charge": 0.39, "iao_charge_in_the_clean_stack": 0.01}], "new_bonds_angstrom": {"Si8–N232": 1.71, "N232–H233": 1.01, "N232–H234": 1.01}, "largest_move_of_a_host_atom_angstrom": {"within 5 Å": 0.26, "beyond": 0.19}, "included_correction_for_periodic_images_eV": 0.0, "near_atoms_angstrom": {"N232": [0.12, 0.2, -0.12], "H234": [-0.32, -0.03, -1.0], "H233": [1.07, -0.13, -0.13], "Si8": [-0.86, -0.05, 1.25], "O192": [-2.3, -0.19, -1.64], "O200": [2.17, -1.84, 0.03], "O169": [0.5, -2.0, -1.99], "O219": [2.33, 1.76, -0.08], "Si4": [-2.1, 1.92, 1.19], "O196": [0.49, 2.33, -2.06], "Si9": [-2.08, -2.06, 1.17], "Si19": [0.45, -0.04, 3.2], "Si135": [1.46, 2.85, -0.88], "Si144": [1.4, -2.87, -0.95], "O216": [-2.75, 2.06, -0.33], "Si152": [-2.85, 1.33, -1.77], "O184": [-2.93, -2.28, -0.23], "Si146": [-3.06, -1.62, -1.7], "Si6": [3.16, 1.86, 1.35], "Si147": [0.72, -1.57, -3.54], "Si12": [3.2, -1.92, 1.33], "O211": [-1.97, 2.05, -2.91], "O215": [-0.49, -0.82, -4.3]}}], "hydrogen's_vibrations_in_r²SCAN": {"charge": "0", "stretches_with_only_that_bond's_atoms_moving_per_cm": [{"bond": "N232–H234", "length_angstrom": 1.008, "with_H": {"harmonic": 3593, "anharmonic_fundamental": 3447}, "with_D": {"harmonic": 2625, "anharmonic_fundamental": 2547}}]}, "higher_forms_with_the_passivant": {"charge 0": {"r²SCAN": [{"eV_higher": 1.08, "net_spin_moment_mu_B": 0, "new_bonds_angstrom": {"Si6–Si135": 2.35, "Si8–N232": 1.73, "Si11–O219": 1.63, "N232–H233": 1.01, "N232–H234": 1.01}, "broken_bonds_angstrom": {"Si6–Si11": 3.07, "Si135–O219": 3.29}}]}}, "run_times": ["r²SCAN relaxation in our DFT code, 4 runs (230 to 231 atoms): 51 to 167 s each on 16 vCPUs (AMD EPYC).", "search of the defect's forms with the learned potential PET-MAD, 3 runs (230 to 233 atoms): 148 to 613 s each on 16 vCPUs (AMD EPYC).", "r²SCAN single point with a search for lower states in our DFT code, 4 runs (230 to 231 atoms): 142 to 270 s each on 16 vCPUs (AMD EPYC, Intel Xeon).", "r²SCAN rough single points on the proposed forms in our DFT code, 3 runs (230 to 233 atoms): 60 to 122 s each on 16 vCPUs (AMD EPYC, Intel Xeon 6975P-C).", "HSE06 relaxation in our DFT code (231 atoms): 279 s on 16 vCPUs (AMD EPYC).", "HSE06 single point with a search for lower states in our DFT code, 4 runs (230 to 231 atoms): 31 to 38 s each on one H200.", "HSE06 relaxation in our DFT code, 3 runs (230 atoms): 19 to 24 s each on one H200.", "HISS single point with a search for lower states in our DFT code, 4 runs (230 to 231 atoms): 48 to 65 s each on one H200.", "TASK single point with a search for lower states in our DFT code, 4 runs (230 to 231 atoms): 124 to 310 s each on 16 vCPUs (AMD EPYC, Intel Xeon).", "r²SCAN relaxation in our DFT code, 7 runs (233 atoms): 11 to 21 s each on one H100.", "relaxations with a learned potential, and not DFT, 2 runs (233 atoms): 7 to 16 s each on one shared H100.", "r²SCAN single point with a search for lower states in our DFT code (233 atoms): 13 s on one H100.", "HSE06 relaxation in our DFT code (233 atoms): 15 s on one H100.", "HSE06 single point with a search for lower states in our DFT code (233 atoms): 36 s on one H100.", "HISS single point with a search for lower states in our DFT code (233 atoms): 51 s on one H100.", "r²SCAN displacements of hydrogen in our DFT code (233 atoms): 385 s on 16 vCPUs (Intel Xeon 6975P-C)."]}